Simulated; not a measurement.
{"formula": "Cs3Gd(PO4)2", "space_group": "P2_1", "property": "band gap", "method": {"name": "HSE06, without phonons or spin–orbit coupling", "program": "dft", "known_error": "In our tests on 19 crystals other than halides to which it gave over 6 eV, HSE06 missed the measured gap, mostly an edge of absorption, by 0.65 eV on average, and was usually too narrow."}, "notes": ["HSE06 with spin–orbit coupling isn't set up here for magnets.", "Coordinates of k are in the reciprocal axes of the conventional cell.", "The remaining notes are on the crystal's structure and ground state.", "r²SCAN can choose the wrong magnetic order, or give one to a crystal that really has none."], "caution": "The crystal's structure or ground state is in some doubt; see the notes after the results.", "structure": {"cell": {"a": 10.355, "b": 10.429, "c": 10.615, "beta": 107.8}, "sites": [["Cs", "2a", 0.0102, 0, 0.2942], ["Cs", "2a", 0.0324, 0.3519, 0.1677], ["Cs", "2a", 0.2719, 0.0662, 0.0657], ["Cs", "2a", 0.2849, 0.4807, 0.5211], ["Cs", "2a", 0.3314, 0.599, 0.9571], ["Cs", "2a", 0.4751, 0.9006, 0.7199], ["Gd", "2a", 0.1592, 0.1481, 0.6643], ["Gd", "2a", 0.3421, 0.7921, 0.3339], ["P", "2a", 0.0962, 0.6711, 0.1447], ["P", "2a", 0.1345, 0.7989, 0.5773], ["P", "2a", 0.3617, 0.1392, 0.4243], ["P", "2a", 0.4007, 0.2783, 0.8501], ["O", "2a", 0.0114, 0.2545, 0.499], ["O", "2a", 0.023, 0.154, 0.797], ["O", "2a", 0.0551, 0.6167, 0.0048], ["O", "2a", 0.1213, 0.9361, 0.6301], ["O", "2a", 0.1393, 0.8148, 0.1497], ["O", "2a", 0.1994, 0.7087, 0.6919], ["O", "2a", 0.2182, 0.8048, 0.4793], ["O", "2a", 0.2254, 0.6032, 0.2368], ["O", "2a", 0.2695, 0.3436, 0.76], ["O", "2a", 0.2782, 0.1281, 0.5208], ["O", "2a", 0.2926, 0.2261, 0.3079], ["O", "2a", 0.3672, 0.1317, 0.8341], ["O", "2a", 0.3826, 0.003, 0.3738], ["O", "2a", 0.435, 0.3186, 0.9941], ["O", "2a", 0.4785, 0.8068, 0.2033], ["O", "2a", 0.4957, 0.6923, 0.4991]], "relaxed_in": "r²SCAN", "starting_structure": "a measured one from the Crystallography Open Database"}, "values": {"band_gap_eV": 6.18, "gap_type": "direct", "valence_top_at": "Γ", "conduction_bottom_at": "Γ", "least_direct_gap_eV": 6.18, "band_gap_with_spin_orbit_eV": null}, "ground_state": {"method": "r²SCAN", "program": "dft", "energy_above_hull_meV_per_atom": 0, "band_gap_eV": 4.73, "magnetic_order": "ferromagnetic", "kind_of_order_is_decided_in_this_method": false}, "notes_on_the_results": {"notes": ["Both edges belong to the majority spin.", "The valence bands are as high at the zone-boundary point k = (0, 0, 0.5), to within 0.01 eV.", "The remaining notes are on the crystal's structure and ground state.", "The magnetic order is undecided, since the lowest states are too close to rank with confidence."]}, "run_times": {"this_property": ["HSE06 single point with band energies (56 atoms, 6 k-points, bands at 6 k-points, spin-polarised): 2.1 min on 32 vCPUs (AMD EPYC)."]}}